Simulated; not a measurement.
{"formula": "MoSe2", "space_group": "P6_3/mmc", "property": "relaxed structure and ground state", "method": {"name": "LDA", "program": "dft", "in_general": "The crystal is relaxed with density functional theory in a plane-wave PAW code, using LDA, the local density approximation, with spin. DFT starts from a learned potential's guess (PET-MAD or PET-OMat) where that lies near the starting structure, and from the starting structure too where the guess goes far. A few collinear magnetic orders are tried wherever a moment survives, and the relaxation keeps the starting symmetry unless such an order lowers it. All this is at 0 K, for perfectly ordered crystals, without zero-point energy, spin–orbit coupling, a Hubbard U or long-range dispersion forces.", "caveats": ["Its PAW files were made for PBE, and in tests two programs' LDA formation energies typically differed by 0.01 eV per atom, and by 0.02 in oxides."]}, "values": {"volume_Å3_per_atom": 19.4, "density_g_per_cm3": 7.24, "formation_energy_eV_per_atom": -0.729, "band_gap_eV": 0.72, "least_direct_gap_eV": 1.52, "magnetic_order": "none"}, "structure": {"cell": {"a": 3.248, "c": 12.741}, "sites": [["Mo", "2c", "1/3", "2/3", 0.25], ["Se", "4f", "1/3", "2/3", 0.6199]], "relaxed_in": "LDA", "starting_structure": "a calculated one from the Materials Project", "before_relaxation": {"space_group": "P6_3/mmc", "cell": {"a": 3.322, "c": 13.543}, "sites": [["Mo", "2c", "1/3", "2/3", 0.25], ["Se", "4f", "1/3", "2/3", 0.6278]]}}, "measured": ["Measured at an unlisted temperature: a = 3.288 Å and c = 12.900 Å (James and Lavik, Acta Crystallographica 16, 1183, 1963; COD 2310945). The relaxed volume is 3.6% smaller. Only the cell is compared, since that entry's coordinates are uncertain."], "notes_on_the_results": {"notes": ["Relaxed MoSe₂: space group P6_3/mmc, 6 atoms in the primitive cell, 19.40 Å³ per atom, 7.24 g/cm³", "Neighbours: Mo has 6 Se at 2.50 Å and 6 Mo at 3.25 Å [MoSe₆ trigonal prism]. Se has 3 Mo at 2.50 Å.", "The strongest bonds, judged by their lengths, form layers, and the shortest contact between those is Se–Se at 3.59 Å.", "Formation energy: −0.729 eV per atom, from bcc Mo (space group Im-3m) and trigonal Se (space group P3_121).", "Magnetism: no moments survive from a start with parallel spins.", "Band gap (LDA): 0.72 eV, indirect, from Γ to a point near k = (0.18, 0.18, 0). The least direct gap is 1.52 eV, at K. Here k is in the reciprocal axes of the conventional cell."]}, "run_times": {"this_calculation": ["LDA single point, 2 runs (6 atoms): 4 s (98 k-points, spin-polarised) and 4 s (576 k-points) on 4 vCPUs (Intel Xeon).", "LDA relaxation, 3 runs (6 atoms): from 4 s (243 k-points, 3 steps) to 19 s (98 k-points, 10 steps) on 4 vCPUs, summing to 35 s.", "LDA single point with band energies, 3 runs (6 atoms, 300 k-points): from 2 s (bands at 20 k-points) to 9 s (bands at 124 k-points) on 4 vCPUs, summing to 15 s.", "Together these used 3.9 vCPU-minutes."]}}